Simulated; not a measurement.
{"formula": "TaPd2Au2", "space_group": "C2/m", "property": "relaxed structure and formation energy", "method": {"name": "r²SCAN", "program": "our DFT code", "known_error": "On alloys and other crystals with few anions or none in our tests, it missed measured formation enthalpies by 0.05 eV per atom and volumes by 1.5% on average. Its competing phases and elements may have used any of our builds. Put on one zero, their energies agreed within 0.13 meV per atom in nine of ten, but about one magnetic run in fifty ended in another state."}, "notes": ["A learned potential took the relaxation's first steps, and DFT finished it. No distortion of lower symmetry was looked for, except any that an order of spins or orbitals brings, so the crystal may be unstable against one.", "The values with spin–orbit coupling rest on a further run, with no atom moved. All the others leave it out. In our tests on six compounds, our DFT code and VASP differed by 0.01 eV per atom on average in the coupling's effect on the formation energy.", "The hull is built from a list of measured and predicted phases of these elements, in the same method. Most of those were relaxed by a learned potential and then loosely by DFT, which in a few left the potential's cell as it was.", "In our tests the cohesive energies of 22 transition metals missed by 0.4 eV per atom on average, and a compound carries its elements' errors in proportion.", "The states at the Fermi level are averaged over about 0.1 eV.", "The formation energy is relative to bcc Ta, fcc Pd (ferromagnetic in r²SCAN, unlike the real metal; the moments lower that metal by about 10 meV per Pd atom) and fcc Au.", "Our list of phases has no other structure of this formula, so none was compared."], "values": {"formation_energy_eV_per_atom": -0.331, "energy_above_hull_meV_per_atom": 0, "cohesive_energy_eV_per_atom": 4.93, "band_gap_eV": 0.0, "states_at_fermi_level_per_eV_per_atom": 0.31, "unenhanced_sommerfeld_coefficient_mJ_per_K2_per_mol_of_atoms": 0.72, "density_g_per_cm3": 16.27, "volume_Å3_per_atom": 16.08, "magnetic_order": "none", "formation_energy_with_spin_orbit_eV_per_atom": -0.35, "band_gap_with_spin_orbit_eV": 0.0, "states_at_fermi_level_with_spin_orbit_per_eV_per_atom": 0.31, "dimensions_of_bonding": 3, "is_polar": false, "nearest_neighbours_Å": {"Ta–Pd": 2.76, "Au–Au": 2.8}, "neighbours": {"Ta": "6 Pd (4 at 2.76 and 2 at 2.85 Å) and 6 Au (4 at 2.83 and 2 at 2.89 Å) [cuboctahedron]", "Pd": "3 Ta (2 at 2.76 and 1 at 2.85 Å), 3 Pd (2 at 2.78 and 1 at 3.03 Å) and 6 Au at 2.81 to 2.88 Å [cuboctahedron]", "Au": "3 Au (2 at 2.80 and 1 at 2.86 Å), 6 Pd at 2.81 to 2.88 Å and 3 Ta (2 at 2.83 and 1 at 2.89 Å) [cuboctahedron]"}, "shortest_distances_of_other_pairs_Å": {"Ta–Ta": 3.92}, "lowest_mixture_of_other_formulas": [{"formula": "TaPd3", "space_group": "I4/mmm", "share_of_atoms": 0.4, "formation_energy_eV_per_atom": -0.481, "structure_is_from": "the Materials Project"}, {"formula": "TaPdAu", "space_group": "Imm2", "share_of_atoms": 0.3, "formation_energy_eV_per_atom": -0.322, "structure_is_from": "Alexandria"}, {"formula": "Au", "share_of_atoms": 0.3}], "energy_above_that_mixture_meV_per_atom": -42}, "structure": {"cell": {"a": 8.926, "b": 3.925, "c": 6.365, "beta": 133.85}, "sites": [["Ta", "2a", 0, 0, 0], ["Pd", "4i", 0.3963, 0, 0.186], ["Au", "4i", 0.2021, 0, 0.6026]], "relaxed_in": "r²SCAN", "before_relaxation": {"source": "a calculated one from the Alexandria database", "space_group": "C2/m", "cell": {"a": 9.004, "b": 3.963, "c": 6.423, "beta": 133.91}, "sites": [["Ta", "2a", 0, 0, 0], ["Pd", "4i", 0.3962, 0, 0.1861], ["Au", "4i", 0.202, 0, 0.6026]]}}, "notes_on_the_results": {"notes": ["The relaxed crystal is itself among the listed phases, one from Alexandria.", "No lower state came from starting with parallel or opposed spins."]}, "run_times": {"relaxation_and_ground_state": ["The learned potential PET-MAD, first guess at the structure, which DFT may not use (5 atoms): 12 s on 4 vCPUs (AMD EPYC).", "Our DFT code, r²SCAN single point, 6 runs (5 atoms): from 8 s (108 k-points, spin-polarised) to 27 s (1,215 k-points) on 4 vCPUs (AMD EPYC), summing to 82 s.", "Our DFT code, r²SCAN single point, 5 runs (10 atoms, 192 k-points, spin-polarised, light settings): 8 to 13 s each on 16 vCPUs (AMD EPYC), summing to 54 s.", "Our DFT code, r²SCAN relaxation (5 atoms, 500 k-points, 5 steps): 8 s on 16 vCPUs (AMD EPYC).", "Our DFT code, r²SCAN single point with band energies (5 atoms, 600 k-points, bands at 710 k-points): 10 s on 16 vCPUs (AMD EPYC).", "Our DFT code, r²SCAN single point with density of states (5 atoms, 288 k-points, 2,304-point k-mesh for the density of states): 9 s on 16 vCPUs (AMD EPYC).", "Our DFT code, r²SCAN+SOC single point with density of states (5 atoms, 288 k-points, 2,304-point k-mesh for the density of states): 29 s on 16 vCPUs (AMD EPYC).", "Together these used 36 vCPU-minutes."]}}